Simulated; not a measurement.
{"formula": "ZrO2", "space_group": "P2_1/c", "property": "point defect", "of": {"defect": "interstitial Ru"}, "method": {"name": "DD-RSH-CAM supercell at one k-point, with the atoms relaxed from where r²SCAN left them after a search in PBEsol, and corrected for its size, with r²SCAN's changes of energy in a larger supercell of 144 atoms", "program": "VASP 6.6.1, with our DFT code for the band gap and the permittivities, and pydefect 0.10.1 for the correction", "known_error": "Only four levels of V to Ni in semiconductors were checked, which were 0.5 eV from measured ones on average and up to 1.2; those tests had no larger supercell, no relaxation in the hybrid and no 4d or 5d guest. This method failed a later check on impurities of many sorts, though it would have passed without the cases in Ge. It missed 6 of 24 measured levels, and we allowed at most a fifth. With each missed one put at a band edge, it was off by 19% of the gap on average, and a guess of mid-gap by 28%. That leaves out 82 more, which it hadn't settled or hadn't been run for. Of the 17 in hosts other than Ge it missed 3, and was off by 14%, against that guess's 25%."}, "notes": ["Charges from +4 to −2 were calculated, in a supercell of 72 atoms whose images lie 9.6 Å apart. There, at one mean-value k-point, away from Γ, VASP relaxed 34 defect structures with PBEsol, and then, with r²SCAN, the best at each charge that the defect held. A relaxation stops, often at its first step in the second functional, once it is predicted to gain under 4 meV more in the first or 8 meV in the second, and that gain is counted. One that runs out of steps may have up to 50 meV left. The size correction (after Kumagai and Oba) uses a static permittivity of 17 to 23 by axis.", "Where Ru has a partly filled d or f shell, its levels are less sure, since its starting structures and spins come from semilocal functionals, and a hybrid too can misplace such a shell.", "No charge more positive than +4 was calculated, though it may reach one, so a level may be missing. Each charge's spin was chosen at a k-point that splits degenerate levels, and in PBEsol unless another came close there, so a higher one may be the true one. Only its likeliest places were calculated, so a lower one may have been missed. Only the nearest neighbours are listed, so longer bonds may be left out.", "The remaining notes are on the crystal's structure and ground state.", "The gap in r²SCAN is typically 20 to 30% too narrow, by our tests."], "values": {"host_band_gap_eV": 6.27, "stable_charges": [4, 3, 2, 1, 0, -2], "further_charges_may_be_stable": true, "transition_levels": [{"charges": "+4/+3", "above_valence_band_eV": 1.65, "below_conduction_band_eV": 4.63}, {"charges": "+3/+2", "above_valence_band_eV": 2.29, "below_conduction_band_eV": 3.98}, {"charges": "+2/+1", "above_valence_band_eV": 3.49, "below_conduction_band_eV": 2.78}, {"charges": "+1/0", "above_valence_band_eV": 4.57, "below_conduction_band_eV": 1.7}, {"charges": "0/-2", "above_valence_band_eV": 5.45, "below_conduction_band_eV": 0.82}], "capture_of_a_carrier": {"charge_before": 1, "captures": "hole", "zero_phonon_line_eV": 3.49, "relaxation_energy_eV": 1.57, "mean_phonon_energy_meV": 45, "huang_rhys_factor": null, "classical_barrier_to_nonradiative_capture_eV": 0.58, "emission_peak_if_radiative_eV": 1.92, "emission_width_at_300_K_eV": 0.75}}, "structure": {"cell": {"a": 5.154, "b": 5.225, "c": 5.332, "beta": 99.41}, "sites": [["Zr", "4e", 0.2239, 0.0422, 0.2903], ["O", "4e", 0.0503, 0.7427, 0.5222], ["O", "4e", 0.4313, 0.1674, 0.6551]], "relaxed_in": "r²SCAN", "starting_structure": "a measured one from the Crystallography Open Database"}, "ground_state": {"method": "r²SCAN", "program": "our DFT code", "energy_above_hull_meV_per_atom": 0, "magnetic_order": "none"}, "notes_on_the_results": {"notes": ["VASP then relaxed the perfect cell and seven of the defect's structures in DD-RSH-CAM, on the same lattice. The perfect cell's atoms moved by up to 0.05 Å, which gained 0.12 eV, and the defect's structures were given the same moves beforehand. The valence-band top is the perfect cell's highest level, moved by r²SCAN's step from its k-point to the true top. The gap of 6.27 eV is DD-RSH-CAM's by our DFT code on r²SCAN's structure, plus the 0.11 eV by which relaxing widened it at the cell's k-point. DD-RSH-CAM's share of exact exchange falls from 100% at short range to 21% at long range, which is the inverse of the crystal's electronic permittivity, and is half way between at 0.3 Å. Where a band edge is made of d levels whose shell isn't full, DD-RSH-CAM's gap can be far too wide: by 1 to 3 eV in the monoxides from MnO to NiO (Liu et al., 2020, J. Phys.: Condens. Matter 32, 015502). In our tests it is 0.7 eV too wide in TiO₂, whose shell is empty, and in LiCoO₂, whose cobalt has no moment, it is 6.5 eV where HSE06 gives 4.2.", "With r²SCAN, VASP also relaxed the states that are stable or nearly so in a larger supercell, of 144 atoms whose images lie 12.5 Å apart, and corrected them likewise. That changed their energies by −0.01 eV at +4, −0.05 eV at +3, −0.01 eV at +2, −0.01 eV at +1, −0.01 eV at 0, 0.00 eV at −1 and 0.00 eV at −2. DD-RSH-CAM wasn't run in that cell, and its energies at those charges are given the same changes.", "As the Fermi level rises through the gap, the defect's charge goes from +4 to +3, then +2, then +1, then 0, then −2. (+4/+3) lies 1.65 eV above the valence-band top and 4.63 eV below the conduction-band bottom. (+3/+2) lies 2.29 eV above the valence-band top and 3.98 eV below the conduction-band bottom. (+2/+1) lies 3.49 eV above the valence-band top and 2.78 eV below the conduction-band bottom. (+1/0) lies 4.57 eV above the valence-band top and 1.70 eV below the conduction-band bottom. (0/−2) lies 5.45 eV above the valence-band top and 0.82 eV below the conduction-band bottom. It takes more than one electron at once (negative U), and there the charge −1 lies 0.13 eV higher.", "Counting from the valence-band top, the study from r²SCAN's energies, in HSE06's gap of 5.2 eV, has (+4/+3) at 1.28 eV; (+3/+2) at 1.96 eV; (+2/+1) at 2.72 eV; (+1/0) at 3.60 eV; (0/−2) at 4.46 eV. That puts (+4/+3) 3.93 eV, (+3/+2) 3.25 eV, (+2/+1) 2.49 eV, (+1/0) 1.60 eV and (0/−2) 0.74 eV below HSE06's conduction-band bottom.", "At a charge of +2, it has 6 O at 2.03 to 2.13 Å. At a charge of +1, with one unpaired electron and 85% of the atoms' spin on one Ru, it has 4 O at 2.07 Å. At a charge of +3, with one unpaired electron and 83% of the atoms' spin on one Ru, it has 6 O at 1.99 to 2.19 Å. At a charge of 0, it has 4 O at 2.07 to 2.10 Å and 2 Zr at 2.46 to 2.52 Å. At a charge of +4, with two unpaired electrons and 78% of the atoms' spin on one Ru, it has 6 O at 1.90 to 2.11 Å.", "The defect's own relaxation in DD-RSH-CAM gained 0.14 eV at +4, 0.10 eV at +3, 0.08 eV at +2, 0.07 eV at +1, 0.10 eV at 0, 0.06 eV at −1 and 0.08 eV at −2.", "At a charge of +1 the defect can capture a hole from the valence-band top, which frees 3.49 eV. The atoms then move, by 13.5 amu^½ Å in mass-weighted distance, and give 1.57 eV to phonons, so the emission peaks at 1.92 eV. Of that relaxation, 0.35 eV is the correction for the cell's size, mostly for the ions' polarisation beyond it. The motion and its forces are only those within the cell. By the forces that set off that motion, the phonons' mean energy is 45 meV, and so the Huang–Rhys factor is 35. That makes the band 0.63 eV wide at half its height in the cold, and 0.75 eV at 300 K. The two states' parabolas cross 0.58 eV up, which is the classical barrier to capture without light. Any error in DD-RSH-CAM's gap passes into these energies. Stiff modes rule the phonons' mean energy, and far softer ones the atoms' motion, so that Huang–Rhys factor can't be trusted. This isn't the light of a transition within Ru's own d or f shells, which wasn't calculated. This hybrid's light wasn't checked against measurement.", "The functionals r²SCAN, HSE06 and DD-RSH-CAM agree that this defect can turn positive (a donor level) or negative (an acceptor level), and that it is stable at a charge of +4, +3, +2, +1, 0 and −2. A level counts here however deep it is, and needn't dope the crystal. Further charges may be stable in each. Of the levels that can be compared, (+4/+3) differs most: r²SCAN, HSE06 and DD-RSH-CAM put it 25%, 21% and 26% of the way up their gaps, and differ by 5% of the gap. These results aren't independent: each hybrid starts from r²SCAN's structures and spins and tries no other charge, and r²SCAN takes HSE06's band edges.", "Across a series of dopants between the atoms in this crystal, r²SCAN, HSE06 and DD-RSH-CAM mostly agree on the trend of the levels that all three give as values. Among 5 dopants, 18 pairs of those levels have the same charges and lie at least 5% of the gap apart in some functional, and all three put 17 of these pairs in the same order. That leaves out any level that one of them doesn't settle, on which they may agree less. On whether a dopant can turn positive, negative, both or neither anywhere in the gap, they agree for 6 of the 6 whose stable charges all three give."]}, "run_times": {"this_property": ["Our DFT code, r²SCAN DFPT permittivity and Born charges with their ground state (12 atoms, 72 k-points, further k-points of its own for the field's response): 9 s on 16 vCPUs (Intel Xeon).", "Our DFT code, RPA@r²SCAN dielectric matrix at one q-point with its ground state (12 atoms, 4 k-points, 1,272 empty bands, 150 eV screening cutoff): 15 s on 16 vCPUs (AMD EPYC).", "Our DFT code, DD-RSH-CAM single point (12 atoms, 40 k-points): 30 s on 16 vCPUs (Intel Xeon).", "Our DFT code, DD-RSH-CAM's screened stand-in single point with band energies (12 atoms, 40 k-points, bands at 5 k-points): 45 s on 16 vCPUs (AMD EPYC).", "Our DFT code, r²SCAN single point (12 atoms, 72 k-points): 8 s on 4 vCPUs (AMD EPYC).", "Our DFT code, HSE06 single point with band energies (12 atoms, 40 k-points, bands at 5 k-points): 29 s on 16 vCPUs (AMD EPYC).", "Our DFT code, r²SCAN single point with band energies (12 atoms, 126 k-points, bands at 4 k-points): 7 s on 4 vCPUs (AMD EPYC).", "Our DFT code, r²SCAN DFPT Γ-point phonons, permittivity and Born charges with their ground state (12 atoms, 72 k-points, further k-points of its own for the field's response): 28 s on 16 vCPUs (Intel Xeon).", "pydefect, finite-size charge corrections, 48 runs: 1 to 4 s each on 4 vCPUs (AMD EPYC), summing to 1.8 min.", "Its runs, timed or not, include those on the perfect crystal, and the semilocal search for the defect's structures."]}}